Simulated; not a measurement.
{"formula": "Zr4Fe5Al", "space_group": "P4/mmm", "property": "optical response and colour of a metal", "method": {"name": "r²SCAN", "program": "dft", "known_error": "In our tests on 21 metals, its reflectance near 633 nm missed the measured one by 4 percentage points in the median, but by 19 to 28 in copper, TiN and AuAl₂, and in an earlier test by 38 in VN."}, "notes": ["The spectrum is that of independent particles, without local fields or spin–orbit coupling. The free electrons' damping isn't calculated, but taken as 0.1 eV. The transitions between bands are smeared by 0.1 eV, and their lifetimes, which would smooth peaks and dips, are left out.", "A reflectance is a flat surface's at normal incidence, and the colour is that of its mirror reflection in daylight. They and ε are means over polarisations. The film is free-standing and has that mean ε, and the sunlight is AM1.5G. The sphere is far smaller than the wavelength, and a value for a range is a mean over photon energy.", "These are the figures of the magnetic order that is given, and can change much with that order. The plasma energy and colour can be far off if the moments are false.", "The lowest plasmon is taken as the first energy at which ε₁ rises through zero with an ε₂ under 2, or under 5 if that zero is sharp. The strongest peak of energy loss can lie far higher. Over 8 eV ε₁ often grazes zero, so the plasmon can be many eV wide, and another zero could have counted. Its energy hasn't been tested against measurement.", "The remaining notes are on the crystal's structure and ground state.", "r²SCAN puts the magnetic metals Cr, Fe and Co too low in energy beside many of their compounds, so one that has been made can seem unstable, most of all where that element is among its competing phases.", "r²SCAN can give a metal moments that are too large, or that the real one lacks, and can choose the wrong order."], "values": {"unscreened_plasma_energy_of_free_electrons_eV": 3.02, "least_unscreened_plasma_energy_over_polarisations_eV": 1.68, "polarisation_of_plasmon_and_onset": "across c", "lowest_plasmon_eV": 18.13, "interband_onset_eV": null, "reflectance_percent": {"450 nm": 54, "550 nm": 53, "633 nm": 56, "650 nm": 56}, "permittivity_at_633_nm": {"ε1": 1.9, "ε2": 25}, "interband_ε2": {"0.5 eV": 53, "0.75 eV": 50, "1 eV": 44, "1.25 eV": 37, "1.5 eV": 30, "2 eV": 24, "3 eV": 18, "5 eV": 12}, "colour_CIELAB": {"L*": 78, "a*": 2, "b*": 0, "C*": 2}, "sunlight_absorbed_by_an_opaque_piece_percent": 42, "daylight_through_a_10_nm_film_percent": 20, "width_of_hyperbolic_range_eV": 0.0, "absorption_of_a_small_sphere_in_water_um2_per_um3": {"400 to 700 nm": 12, "700 to 1350 nm": 4.2}, "mean_interband_ε2_from_800_to_2500_nm": 42}, "structure": {"cell": {"a": 3.207, "c": 15.214}, "sites": [["Zr", "2g", 0, 0, 0.1033], ["Zr", "2g", 0, 0, 0.3096], ["Fe", "1c", 0.5, 0.5, 0], ["Fe", "2h", 0.5, 0.5, 0.2081], ["Fe", "2h", 0.5, 0.5, 0.422], ["Al", "1b", 0, 0, 0.5]], "relaxed_in": "r²SCAN", "starting_structure": "a guess, made by putting other elements into a known structure and scaling its cell"}, "ground_state": {"method": "r²SCAN", "program": "dft", "energy_above_hull_meV_per_atom": 203, "magnetic_order": "ferrimagnetic"}, "notes_on_the_results": {"notes": ["The free electrons' plasma energy is 3.02 eV (3.5 across c and 1.7 along c). The plasmon is given for light polarised across c, where the crystal conducts best. That polarisation's ε₁ first rises through zero at 0.57 eV, but with an ε₂ of 55 that is too damped to count as a plasmon. The lowest zero that is sharp, or has little loss, is the plasmon at 18.13 eV.", "For light polarised across c, the ε₂ of the transitions between bands is already over 1 at 0.3 eV, the lowest energy that is looked at, so no onset is given. A clear window, in which it stays under 1 just above the plasmon, is looked for only where the plasmon lies under 5 eV.", "The absorption of a small sphere of it in water has no strong, clear peak between 0.5 and 5 eV, but rises to 45 μm² per μm³ by 5 eV. The sphere's plasmon needs ε₁ near −3.5 and a small ε₂.", "From 2.54 eV to 3.34 eV, ε₁ is negative for one polarisation and positive for another, and that is the widest of several such stretches. But to count as hyperbolic it has to be larger in size than ε₂ in both, and no such range is 0.05 eV wide. Within that stretch it comes nearest at 2.96 eV, where ε is 2.4 + 18i across c and −3.5 + 19i along c."]}, "run_times": {"this_property": ["r²SCAN single point with independent-particle optics (10 atoms, 576 k-points, 288-point k-mesh for the optics, 162 bands, k·p interpolation between the k-points, spin-polarised): 1.8 min on 16 vCPUs (Intel Xeon)."]}}